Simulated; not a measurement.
{"formula": "GeSbP", "space_group": "Pm", "property": "Bader charges", "method": {"name": "r²SCAN+rVV10, with Bader's analysis of the density", "program": "our DFT code", "known_error": "In our tests on over 100 crystals, our DFT code's and VASP's mean charges of an element differed by 0.01 e in the median, and by about 0.3 e at most, in perchlorates, where our DFT code's match a calculation with all the electrons."}, "notes": ["Sites are numbered by element in the order of the structure's list, and are given only where an element's atoms differ by 0.05 e or more.", "A Bader charge is not an oxidation state: in a salt it's usually smaller, and in an alloy it also counts how the atoms share the space.", "Our own script averages the atoms' charges, and gives any maximum of the density on a bond between two like atoms of a non-metal or metalloid to those atoms.", "The values leave out spin–orbit coupling."], "caution": "The crystal's structure or ground state is in some doubt; see the notes after the results.", "structure": {"cell": {"a": 5.907, "b": 3.759, "c": 7.012, "beta": 101.31}, "sites": [["Ge", "1a", 0, 0, 0], ["Ge", "1b", 0.4553, 0.5, 0.8095], ["Sb", "1a", 0.1297, 0, 0.3887], ["Sb", "1b", 0.4925, 0.5, 0.4339], ["P", "1a", 0.5991, 0, 0.0004], ["P", "1b", 0.0549, 0.5, 0.8091]], "relaxed_in": "r²SCAN+rVV10", "starting_structure": "a calculated one from the Alexandria database"}, "values": {"mean_charges_e": {"Ge": 0.49, "Sb": 0.1, "P": -0.59}, "charges_of_unlike_sites_e": {"Sb1": 0.07, "Sb2": 0.14}, "mean_basin_volumes_Å3": {"Ge": 18.4, "Sb": 32.5, "P": 25.4}}, "ground_state": {"method": "r²SCAN+rVV10", "program": "our DFT code", "energy_above_hull_meV_per_atom": 82, "magnetic_order": "none"}, "notes_on_the_results": {"notes": ["The remaining notes are on the crystal's structure and ground state.", "In r²SCAN+rVV10, a gap as narrow as this crystal's is often half the real one, or less."]}, "run_times": {"this_property": ["Our DFT code, r²SCAN+rVV10 single point with Bader charges (6 atoms, 252 k-points): 16 s on 4 vCPUs (AMD EPYC)."]}}